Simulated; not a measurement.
{"formula": "Gd2S3", "space_group": "Pnma", "property": "electronic permittivity and Born charges", "method": {"name": "HSE06 perturbation theory, with the ions held, on the structure from r²SCAN, in its magnetic order", "program": "dft", "known_error": "In our tests of HSE06 on 15 magnetic insulators, beside four in which it gave no value or didn't finish, the electronic permittivity was typically 6% from the measured one, and no crystal's mean error was much over 10%, except in two compounds of Eu, whose values were 20 and 51% too high."}, "notes": ["The indices and the reflectance, at normal incidence, hold well below the gap and above the vibrations, and the polarisability is by Clausius and Mossotti's relation. A single permittivity is a mean over directions, and the single index and the reflectance follow from the mean electronic permittivity. The principal indices are listed lowest first, and the birefringence is their spread.", "Tensors have x along a and y in the plane of a and b, and a Born tensor is that of the atom at its site's listed position, with a row for each direction of the field. An element's sites are numbered in the structure's order.", "The structure's stability wasn't tested in HSE06.", "The remaining notes are on the crystal's structure and ground state.", "r²SCAN can choose the wrong magnetic order, or give one to a crystal that really has none."], "caution": "Some of these results are doubtful; see the notes after them.", "structure": {"cell": {"a": 7.373, "b": 3.939, "c": 15.319}, "sites": [["Gd", "4c", 0.1412, 0.25, 0.2048], ["Gd", "4c", 0.2657, 0.25, 0.9572], ["S", "4c", 0.0107, 0.25, 0.3922], ["S", "4c", 0.1504, 0.25, 0.7813], ["S", "4c", 0.3754, 0.25, 0.5677]], "relaxed_in": "r²SCAN", "starting_structure": "a measured one from the Crystallography Open Database"}, "values": {"electronic_permittivity": 6.88, "refractive_index": 2.62, "principal_refractive_indices": [2.609, 2.615, 2.645], "birefringence": 0.036, "reflectance_below_the_gap": 0.201, "electronic_polarisability_Å3_per_formula_unit": 17.6, "electronic_permittivity_tensor": [[6.81, 0, 0], [0, 6.84, 0], [0, 0, 7.0]], "born_charges_e": [{"site": "Gd1", "mean": 4.06, "tensor": [[3.72, 0, -0.04], [0, 4.52, 0], [-0.18, 0, 3.95]]}, {"site": "Gd2", "mean": 3.84, "tensor": [[3.82, 0, 0.09], [0, 3.75, 0], [-0.22, 0, 3.95]]}, {"site": "S1", "mean": -2.65, "tensor": [[-2.83, 0, 0.04], [0, -2.19, 0], [-0.26, 0, -2.92]]}, {"site": "S2", "mean": -2.63, "tensor": [[-2.59, 0, 0.31], [0, -3.09, 0], [0.32, 0, -2.2]]}, {"site": "S3", "mean": -2.63, "tensor": [[-2.13, 0, -0.26], [0, -2.99, 0], [-0.33, 0, -2.77]]}]}, "ground_state": {"method": "r²SCAN", "program": "dft", "energy_above_hull_meV_per_atom": 0, "magnetic_order": "antiferromagnetic"}, "notes_on_the_results": {"notes": ["Those differ slightly, which adds to the error of any difference between the runs, and can by itself fail a check.", "The field's first k-mesh was too coarse, so HSE06's response is from a finer one.", "Where the gap without exact exchange is narrow or closed, as it is here, HSE06's electronic permittivity can be far off.", "The remaining notes are on the crystal's structure and ground state.", "At its size, the gap in r²SCAN is typically 20 to 40% too narrow, by our tests, and can be under half the real one."]}, "run_times": {"this_property": ["HSE06 single point (20 atoms, 16 k-points, spin-polarised): 67 s on 16 vCPUs (AMD EPYC).", "HSE06 DFPT permittivity and Born charges with their ground state (20 atoms, 16 k-points, spin-polarised): 35 min on 32 vCPUs (AMD EPYC).", "PBEsol single point (20 atoms, 24 k-points, spin-polarised): 27 s on 4 vCPUs (AMD EPYC).", "PBEsol single point (20 atoms, 100 k-points, spin-polarised): 29 s on 16 vCPUs (AMD EPYC).", "PBEsol single point with band energies, 2 runs (20 atoms, 100 k-points, spin-polarised): 22 s (bands at 8 k-points) and 45 s (bands at 87 k-points) on 16 vCPUs (AMD EPYC).", "HSE06 DFPT permittivity and Born charges with their ground state (20 atoms, 135 k-points, further k-points of its own for the field's response, spin-polarised): 1.7 h on 32 vCPUs (Intel Xeon).", "Together these used 74 vCPU-hours."]}}